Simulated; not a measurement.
{"material": "amorphous SiO₂/largely crystalline HfO₂ with an oxide layer of 75% Li and 25% Th", "family": "dipole layers between amorphous silica and largely crystalline hafnia", "design": {"dopant": "Th", "codopant": "Li", "share": 75}, "added_cations_1e14_per_cm2": {"Li": 5.44, "Th": 1.81}, "method": "Learned potentials made this structure. NEP89 quenched the two films, and PET-MAD relaxed them, and then, with every mass set to 25 u, melted the middle of the stack at 5000 K, held it at 3200 K for 4.5 ps, cooled it to 1400 K in 9 ps and then to 100 K, and relaxed it. r²SCAN at 500 eV (PAW, Γ point, dipole correction) then relaxed it for up to 12 steps, towards 0.12 eV/Å. Atoms tagged 0 stayed where the potentials put them, and those tagged 2 moved as one body. The undoped stacks' and crystalline oxides' values were calculated beforehand in the DFT code, with the same PAW files. A threshold shift is the vacuum step of a blank, which is the same stack with a layer of HfO₂, less this stack's.", "check_against_measurements": "This method missed its check: for six elements, differences between mean shifts were 0.32 V off, where 0.25 was allowed and predicting no change gives 0.44. That supports a large change's direction, and not its size. The other quantities are unchecked. No measured shift was compared for Li. No measured shift was compared for Th.", "limits": "There is no silicon channel, gate metal or fixed charge, and the layer was put at the interface by hand. The potentials have no explicit long-range electrostatics. PET-MAD's energies favour large dipoles more than r²SCAN's do, so it probably exaggerates differences between layers. The slab's free faces can set its gap. The melt's height is fixed by an assumed volume for each oxide, which the added thickness mostly repeats.", "note": "This is one small glass. Its step scatters from glass to glass by 0.6 to 1.2 V, depending on the layer, so only the mean of many is a prediction. A state's shares are as the DFT code divides it among the atoms, and another division would give other shares.", "zero_of_the_shifts": "The blank only adds HfO₂ to HfO₂, which should shift nothing, yet its vacuum step lies 0.26 ± 0.05 V from that of the stack with no layer, for an unknown cause. So the zero of these shifts is unsure by about that much, and those from the blank were mostly more negative than the measured ones.", "threshold_shift_of_all_cells_V": {"mean": -0.895, "standard_error": 0.072, "cells": 128, "mean_from_the_stack_with_no_layer": -0.631}, "r2SCAN": {"vacuum_step_hafnia_less_silica_eV": -0.376, "slab_gap_eV": 4.37, "highest_filled_state_shares": {"O": 0.95, "Si": 0.0, "Hf": 0.05, "Li": 0.0, "Th": 0.0}, "lowest_empty_state_shares": {"O": 0.6, "Si": 0.37, "Hf": 0.01, "Li": 0.02, "Th": 0.01}, "threshold_shift_V": -0.59, "largest_force_left_eV_per_angstrom": 0.083, "dopants": {"Li": {"effective_coordination_number": 2.95, "oxygen_bond_angstrom": 1.927, "share_of_its_oxygens_on_Si": 0.73, "share_of_its_oxygens_on_Hf": 0.33}, "Th": {"effective_coordination_number": 6.42, "oxygen_bond_angstrom": 2.384, "share_of_its_oxygens_on_Si": 0.43, "share_of_its_oxygens_on_Hf": 0.64}}, "Si_O_Si_bridges": 42, "oxygens_on_one_Si": 12, "O_O_bonds": 0}, "HSE06_on_that_structure": {"vacuum_step_hafnia_less_silica_eV": -0.478, "slab_gap_eV": 5.384}, "structure_from_the_learned_potentials": {"cell_angstrom": [10.5, 10.5, 28.0], "elements": "O Si Si Si O O O Si O O O O O O O Si O O Si Si O O Si O O Si O O Si O Si O Si O Si O O O Si O O O O O Si Si O O O Si O O O O Si O O Si O O O O O Si O Si O Si Si Si O O O O Hf O O O Hf Hf O Hf O Hf Hf O O Hf O O O O Hf O O O O Hf Hf O O O Hf O O Hf O O O O Hf O Hf Hf O O Hf Hf Hf O O O O O O O O O Hf O O Hf Hf Hf Hf O O O O Hf O O O O O Li O Li O O O O Li Th Li O Li Th Li", "tags": "000101011001010100111011011100010111100000010000100101010111101011000101121212111112222212121112122222221121222112121211212212111121221211222111111111111111111", "positions_angstrom": [[7.743, 0.365, 5.824], [9.655, 6.299, 8.442], [7.18, 1.645, 6.699], [8.416, 5.927, 11.064], [1.966, 5.513, 6.026], [2.83, 3.762, 10.018], [10.245, 7.582, 7.657], [1.767, 9.197, 10.528], [0.588, 10.3, 10.856], [6.762, 8.245, 5.629], [7.498, 1.3, 8.277], [8.969, 0.731, 12.53], [8.402, 5.485, 7.792], [3.569, 6.967, 15.641], [0.429, 5.288, 8.364], [8.087, 1.11, 11.216], [3.124, 0.401, 7.05], [3.268, 7.054, 7.788], [1.546, 6.649, 12.129], [2.013, 3.572, 11.372], [9.012, 4.498, 11.281], [9.973, 4.476, 6.072], [5.453, 6.303, 11.352], [5.648, 7.782, 12.007], [5.882, 6.712, 7.617], [9.395, 7.275, 13.573], [4.336, 9.206, 13.844], [7.405, 10.284, 10.401], [1.796, 0.036, 7.92], [5.55, 1.588, 6.499], [4.544, 6.226, 8.375], [2.773, 7.302, 12.932], [3.195, 3.532, 8.467], [9.181, 6.766, 9.894], [2.936, 2.896, 14.24], [9.209, 1.594, 10.112], [9.073, 6.659, 15.017], [1.057, 1.199, 8.815], [6.973, 10.341, 8.826], [4.412, 6.795, 5.49], [4.245, 4.676, 7.992], [9.366, 8.758, 5.638], [4.045, 2.17, 8.575], [5.019, 5.261, 12.495], [7.913, 9.271, 6.218], [8.308, 4.665, 6.395], [7.144, 5.593, 5.591], [2.264, 9.379, 8.966], [2.658, 2.798, 12.626], [2.872, 6.86, 6.21], [5.365, 10.351, 8.468], [4.533, 6.435, 9.99], [7.734, 9.245, 7.867], [2.967, 9.491, 11.57], [6.051, 6.814, 6.005], [0.743, 2.588, 11.097], [7.751, 3.126, 6.369], [2.916, 8.957, 13.13], [1.186, 7.688, 10.921], [0.36, 6.516, 13.327], [1.633, 5.1, 11.754], [1.903, 3.441, 7.455], [8.431, 6.957, 12.332], [0.908, 4.65, 6.932], [3.526, 9.685, 17.249], [5.818, 8.605, 13.435], [0.64, 10.018, 6.949], [0.274, 8.526, 6.458], [4.538, 0.976, 7.617], [0.285, 1.284, 10.227], [1.712, 7.989, 5.82], [6.374, 7.529, 14.556], [6.848, 5.74, 10.668], [2.309, 5.79, 20.689], [10.104, 2.164, 18.38], [10.282, 2.295, 20.482], [9.057, 7.4, 17.867], [2.31, 9.291, 20.692], [5.135, 2.566, 18.167], [5.325, 5.818, 18.376], [3.883, 7.362, 18.377], [10.408, 5.848, 18.256], [1.024, 9.367, 16.673], [3.776, 9.289, 22.089], [6.44, 0.546, 20.987], [7.556, 2.298, 20.69], [5.028, 5.796, 20.505], [6.44, 7.544, 20.988], [0.326, 1.61, 16.548], [5.071, 0.543, 22.462], [1.139, 6.225, 16.674], [7.886, 4.046, 22.506], [10.131, 9.224, 18.196], [6.072, 0.549, 18.788], [8.304, 2.552, 17.572], [7.553, 9.296, 20.692], [6.796, 9.83, 13.315], [3.776, 2.289, 22.089], [9.033, 2.295, 22.07], [10.325, 7.545, 22.437], [7.884, 0.548, 22.505], [10.281, 5.794, 20.482], [3.775, 5.79, 22.087], [5.028, 9.295, 20.506], [1.012, 7.603, 18.797], [2.191, 0.753, 17.03], [2.628, 7.539, 22.506], [8.932, 0.335, 18.563], [2.628, 4.04, 22.505], [5.071, 7.541, 22.462], [1.196, 0.54, 20.97], [7.02, 2.225, 11.622], [2.492, 7.796, 17.011], [1.196, 4.04, 20.967], [6.268, 4.093, 18.951], [2.627, 0.539, 22.51], [8.345, 3.352, 15.64], [9.033, 5.794, 22.07], [0.389, 5.135, 15.103], [0.592, 3.981, 18.814], [10.326, 4.041, 22.438], [6.923, 4.201, 14.679], [10.323, 0.544, 22.438], [5.071, 4.043, 22.463], [8.259, 1.346, 15.208], [5.029, 2.296, 20.506], [3.293, 1.967, 18.03], [2.143, 4.22, 14.78], [5.132, 9.161, 18.41], [6.344, 7.603, 18.921], [2.31, 2.288, 20.691], [7.646, 7.698, 16.276], [1.195, 7.541, 20.967], [9.032, 9.294, 22.07], [7.531, 0.568, 17.07], [7.555, 5.795, 20.69], [9.634, 4.678, 16.671], [4.484, 4.41, 17.184], [7.886, 7.544, 22.504], [6.44, 4.045, 20.988], [10.281, 9.294, 20.482], [8.928, 9.53, 16.335], [1.0, 0.521, 18.796], [9.845, 3.62, 14.289], [6.519, 6.146, 16.774], [9.656, 3.272, 12.406], [9.506, 8.842, 13.587], [7.607, 3.578, 10.433], [4.53, 3.108, 14.313], [6.432, 9.277, 16.837], [5.937, 1.789, 16.533], [1.671, 9.598, 13.902], [8.198, 9.276, 12.215], [5.001, 5.385, 14.969], [4.769, 1.395, 15.156], [2.651, 1.542, 15.117], [5.805, 3.432, 12.728], [10.26, 0.126, 14.619], [7.332, 1.016, 13.578]]}, "structure_after_r2SCAN": {"cell_angstrom": [10.5, 10.5, 28.0], "elements": "O Si Si Si O O O Si O O O O O O O Si O O Si Si O O Si O O Si O O Si O Si O Si O Si O O O Si O O O O O Si Si O O O Si O O O O Si O O Si O O O O O Si O Si O Si Si Si O O O O Hf O O O Hf Hf O Hf O Hf Hf O O Hf O O O O Hf O O O O Hf Hf O O O Hf O O Hf O O O O Hf O Hf Hf O O Hf Hf Hf O O O O O O O O O Hf O O Hf Hf Hf Hf O O O O Hf O O O O O Li O Li O O O O Li Th Li O Li Th Li", "tags": "000101011001010100111011011100010111100000010000100101010111101011000101121212111112222212121112122222221121222112121211212212111121221211222111111111111111111", "positions_angstrom": [[7.743, 0.365, 5.824], [9.655, 6.299, 8.442], [7.18, 1.645, 6.699], [8.435, 5.879, 11.018], [1.966, 5.513, 6.026], [2.82, 3.769, 9.999], [10.245, 7.582, 7.657], [1.798, 9.19, 10.526], [0.626, 10.293, 10.869], [6.762, 8.245, 5.629], [7.498, 1.3, 8.277], [8.99, 0.783, 12.465], [8.402, 5.485, 7.792], [3.648, 6.942, 15.504], [0.429, 5.288, 8.364], [8.095, 1.13, 11.16], [3.124, 0.401, 7.05], [3.268, 7.054, 7.788], [1.596, 6.631, 12.076], [2.014, 3.55, 11.35], [9.032, 4.437, 11.13], [9.973, 4.476, 6.072], [5.491, 6.281, 11.312], [5.716, 7.751, 11.964], [5.882, 6.712, 7.617], [9.443, 7.267, 13.511], [4.412, 9.166, 13.79], [7.415, 10.278, 10.387], [1.796, 0.036, 7.92], [5.55, 1.588, 6.499], [4.544, 6.226, 8.375], [2.869, 7.244, 12.83], [3.195, 3.532, 8.467], [9.187, 6.784, 9.887], [3.006, 2.852, 14.16], [9.227, 1.559, 10.049], [9.158, 6.693, 14.976], [1.057, 1.199, 8.815], [6.973, 10.341, 8.826], [4.412, 6.795, 5.49], [4.245, 4.676, 7.992], [9.366, 8.758, 5.638], [4.045, 2.17, 8.575], [5.059, 5.217, 12.429], [7.913, 9.271, 6.218], [8.308, 4.665, 6.395], [7.144, 5.593, 5.591], [2.264, 9.379, 8.966], [2.71, 2.756, 12.553], [2.872, 6.86, 6.21], [5.365, 10.351, 8.468], [4.542, 6.442, 9.978], [7.734, 9.245, 7.867], [3.032, 9.469, 11.524], [6.051, 6.814, 6.005], [0.74, 2.571, 11.09], [7.751, 3.126, 6.369], [3.003, 8.895, 13.071], [1.219, 7.674, 10.88], [0.423, 6.531, 13.278], [1.636, 5.07, 11.744], [1.903, 3.441, 7.455], [8.448, 6.82, 12.34], [0.908, 4.65, 6.932], [3.629, 9.645, 17.12], [5.901, 8.584, 13.384], [0.64, 10.018, 6.949], [0.274, 8.526, 6.458], [4.538, 0.976, 7.617], [0.292, 1.263, 10.225], [1.712, 7.989, 5.82], [6.473, 7.516, 14.491], [6.868, 5.708, 10.603], [2.426, 5.753, 20.538], [10.211, 2.135, 18.239], [10.399, 2.258, 20.332], [9.164, 7.365, 17.781], [2.427, 9.254, 20.541], [5.241, 2.524, 18.031], [5.418, 5.767, 18.236], [3.994, 7.327, 18.242], [10.518, 5.811, 18.123], [1.115, 9.33, 16.549], [3.893, 9.252, 21.938], [6.557, 0.509, 20.837], [7.672, 2.26, 20.539], [5.144, 5.758, 20.354], [6.557, 7.507, 20.837], [0.425, 1.567, 16.412], [5.188, 0.506, 22.311], [1.244, 6.189, 16.549], [8.003, 4.009, 22.355], [10.24, 9.186, 18.078], [6.182, 0.517, 18.65], [8.411, 2.521, 17.448], [7.67, 9.259, 20.542], [6.848, 9.826, 13.227], [3.892, 2.252, 21.939], [9.149, 2.257, 21.919], [10.442, 7.508, 22.286], [8.001, 0.51, 22.354], [10.398, 5.757, 20.332], [3.891, 5.752, 21.936], [5.144, 9.258, 20.355], [1.128, 7.57, 18.662], [2.3, 0.701, 16.91], [2.744, 7.502, 22.355], [9.048, 0.306, 18.443], [2.745, 4.003, 22.354], [5.188, 7.504, 22.312], [1.313, 0.503, 20.82], [7.014, 2.242, 11.515], [2.596, 7.761, 16.881], [1.312, 4.002, 20.817], [6.379, 4.057, 18.802], [2.744, 0.502, 22.36], [8.433, 3.334, 15.513], [9.149, 5.756, 21.919], [0.478, 5.116, 14.992], [0.712, 3.944, 18.664], [10.443, 4.004, 22.287], [7.012, 4.12, 14.502], [10.44, 0.507, 22.287], [5.188, 4.006, 22.313], [8.38, 1.318, 15.115], [5.145, 2.259, 20.356], [3.402, 1.93, 17.877], [2.221, 4.174, 14.706], [5.228, 9.126, 18.267], [6.47, 7.563, 18.738], [2.427, 2.251, 20.541], [7.72, 7.652, 16.251], [1.312, 7.504, 20.817], [9.148, 9.257, 21.919], [7.639, 0.536, 16.958], [7.671, 5.758, 20.54], [9.713, 4.663, 16.548], [4.564, 4.375, 17.057], [8.002, 7.507, 22.354], [6.557, 4.008, 20.838], [10.398, 9.257, 20.332], [9.022, 9.49, 16.229], [1.116, 0.488, 18.657], [9.923, 3.618, 14.164], [6.622, 6.039, 16.625], [9.635, 3.234, 12.323], [9.558, 8.831, 13.414], [7.52, 3.618, 10.366], [4.598, 3.056, 14.23], [6.519, 9.26, 16.708], [6.043, 1.756, 16.396], [1.744, 9.495, 13.84], [8.253, 9.301, 12.133], [5.096, 5.338, 14.863], [4.845, 1.338, 15.048], [2.71, 1.476, 14.989], [5.896, 3.385, 12.702], [10.342, 0.077, 14.541], [7.391, 0.988, 13.556]]}, "run_times": ["melt and quench of 2 cells with the learned potential PET-MAD, 64 runs (159 atoms): 2,558 to 6,768 s each on 4 vCPUs (AMD EPYC, Intel Xeon).", "r²SCAN relaxation, 128 runs (159 atoms): 116 to 1,027 s each on 16 vCPUs (AMD EPYC, Intel Xeon).", "HSE06 single point, 4 runs (159 atoms): 545 to 753 s each on 16 vCPUs (Intel Xeon)."]}